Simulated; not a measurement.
{"formula": "PdAu5Zn6", "space_group": "Immm", "property": "Bader charges", "method": {"name": "r²SCAN, with Bader's analysis of the density", "program": "our DFT code", "known_error": "In our tests on over 100 crystals, our DFT code's and VASP's mean charges of an element differed by 0.01 e in the median, and by about 0.3 e at most, in perchlorates, where our DFT code's match a calculation with all the electrons."}, "notes": ["Sites are numbered by element in the order of the structure's list, and are given only where an element's atoms differ by 0.05 e or more.", "A Bader charge is not an oxidation state: in a salt it's usually smaller, and in an alloy it also counts how the atoms share the space.", "Our own script averages the atoms' charges, and gives any maximum of the density on a bond between two like atoms of a non-metal or metalloid to those atoms.", "Electrons between the atoms, as in an electride, count as an atom's unless the density has a maximum there.", "The values leave out spin–orbit coupling."], "values": {"mean_charges_e": {"Pd": -0.46, "Au": -0.63, "Zn": 0.6}, "charges_of_unlike_sites_e": {"Au1": -0.66, "Au2": -0.61, "Au3": -0.64}, "mean_basin_volumes_Å3": {"Pd": 17.2, "Au": 19.8, "Zn": 11.3}}, "structure": {"cell": {"a": 4.429, "b": 6.229, "c": 13.331}, "sites": [["Pd", "2a", 0, 0, 0], ["Au", "2d", 0.5, 0, 0.5], ["Au", "4i", 0, 0, 0.3315], ["Au", "4j", 0.5, 0, 0.1663], ["Zn", "4h", 0, 0.2569, 0.5], ["Zn", "8l", 0, 0.2466, 0.1629]], "relaxed_in": "r²SCAN", "starting_structure": "a calculated one from the Alexandria database"}, "ground_state": {"method": "r²SCAN", "program": "our DFT code", "energy_above_hull_meV_per_atom": 8, "magnetic_order": "none"}, "run_times": {"this_property": ["Our DFT code, r²SCAN single point with Bader charges (12 atoms, 480 k-points): 49 s on 4 vCPUs (AMD EPYC)."]}}